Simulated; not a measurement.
{"formula": "CaRu4Sn6", "space_group": "I-42m", "property": "vacancy", "of": {"defect": "Sn vacancy", "site": ["Sn", "8i", 0.1788, 0.1788, 0.7076], "charge": 0}, "method": {"name": "r²SCAN supercell, relaxed in a fixed cell", "program": "dft", "known_error": "In 25 pure metals the vacancy's energy was 0.3 eV from the measured one on average and up to 1.1 eV off; no alloy or metallic compound was checked, and of magnetic compounds only two oxides, whose O vacancies were 0.3 and 0.9 eV too high."}, "notes": ["It is in a supercell of 55 atoms that repeats every 9.8 Å.", "In the compound the chemical potential of Sn is at most its element's, and wherever it is lower, the vacancy costs less by as much.", "An element's sites are numbered in the order in which the structure lists them.", "The values leave out spin–orbit coupling."], "structure": {"cell": {"a": 6.886, "c": 9.845}, "sites": [["Ca", "2a", 0, 0, 0], ["Ru", "8i", 0.1665, 0.1665, 0.4189], ["Sn", "4c", 0, 0.5, 0], ["Sn", "8i", 0.1788, 0.1788, 0.7076]], "relaxed_in": "r²SCAN", "starting_structure": "a calculated one from the Open Quantum Materials Database"}, "values": {"formation_energy_with_its_atom_put_in_its_element_eV": 2.86, "the_same_with_no_atom_moved_eV": 3.51, "element_as": "grey Sn (space group Fd-3m)", "change_of_net_moment_muB": 0.0}, "ground_state": {"method": "r²SCAN", "program": "dft", "energy_above_hull_meV_per_atom": 0, "magnetic_order": "none"}, "notes_on_the_results": {"notes": ["Of the sites that DFT relaxed, the cheapest is Sn2.", "Relaxing moves the nearest atoms: 4 Ru by between 1.89 Å inwards and 0.08 Å outwards. The distances that shorten by 0.4 Å or more, to under 3.6 Å, are 1 Ru–Ru from 4.92 to 2.28 Å and 1 Ca–Ru from 4.43 to 3.28 Å.", "A learned potential (PET-OMat) gave DFT its first guesses. It also pushed the atoms around this vacancy to look for other minima, and the lowest that it reached in that way led DFT to the form that counts. Such a search can miss a still lower one. Also relaxed: Sn2 from its first guess, 0.45 eV higher (its largest move is Ca's 0.18 Å); Sn1, 0.55 eV higher (its largest move is Sn's 0.15 Å). That comparison is only on the relaxation's coarser k-points."]}, "run_times": {"this_property": ["The learned potential PET-OMat, relaxations of a supercell with a vacancy (54 atoms, 2 defect positions): 58 s on 16 vCPUs (AMD EPYC).", "r²SCAN relaxation in a fixed cell, 5 runs (3×3×3 k-mesh): from 58 s (55 atoms, 5 steps) to 6.2 min (54 atoms, spin-polarised, 6 steps) on 16 vCPUs, summing to 15 min.", "r²SCAN single point, 12 runs: from 53 s (11 atoms, 800 k-points) to 8.4 min (54 atoms, 3×3×3 k-mesh, spin-polarised) on 16 vCPUs, summing to 50 min.", "r²SCAN single point (11 atoms, 135 k-points): 21 s on 4 vCPUs (Intel Xeon).", "Together these used 18 vCPU-hours.", "Its runs, timed or not, include those on the perfect crystal, but not any shared ones behind its element's energy."]}}